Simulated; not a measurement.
{"material": "amorphous La₀.₆Si₀.₄O₁.₄₆N₀.₁₆ on 4H-SiC", "family": "amorphous insulators on GaN and silicon carbide", "design": {"channel": "4H-SiC", "host": "La", "guest": "Si", "share": 0.4, "nitrogen": 0.1}, "what": "one periodic stack of amorphous La₀.₆Si₀.₄O₁.₄₆N₀.₁₆ and 4H-SiC(0001), with two interfaces", "formula": "La21C120H24N7O61Si134", "method": "Quenched from the melt with the learned potential PET-MAD, and partly relaxed in r²SCAN with the channel's inner planes held. The barriers use this stack's line-up, HSE06 edges for the channel, and dielectric-dependent PBE0 edges for the vibrating glass. The channel is two mirrored halves, whose backs are capped with hydrogen and face each other across a gap.", "check_against_measurements": {"summary": "Barriers for holes were compared with 18 photoemission values from three groups, mostly of simple oxides on GaN. A change of insulator within one group's values was 0.63 eV off, against 1.03 eV for predicting no change, but among the metal oxides alone it was hardly better than predicting no change. Barriers for electrons failed the same check (1.6 eV off, no better than no change), and oxynitrides, the interface's own dipole and the other properties are unchecked.", "properties": {"barrier for holes": {"bar": "missed, with an error in a change of 0.63 eV, where 0.5 was allowed and predicting no change gives 1.03", "least_change_taken_as_resolved": "0.65 eV"}}, "failed": {"barrier for electrons": "an error in a change of 1.63 eV, against a bar of 0.50 and 1.60 for predicting no change"}}, "known_limit": "Against 12 measured cases on GaN and SiC, ten of this method's conduction edges were within about 0.8 eV, as often high as low. MgO's was about 3 eV too low, and that of an oxide of Al and Ti 1.5 eV too high. So a change in the barrier for electrons between insulators was no better than predicting none.", "caveats": ["By our own rule, a cell is partly crystallised if its cations' strongest Bragg peak is over half a perfect crystal's. Glassy ones have 0.15 to 0.4 of it, and some lie between.", "The hybrid's gaps of these glasses can miss those of real films by about 2 eV either way. Silica's is 9.9 eV against a measured 8.9 (Afanas'ev and Stesmans, 2000), and MgO's barriers on GaN are 2.3 eV for holes and 0.1 for electrons, against a measured 1.2 and 2.8 (Supardan and colleagues, 2019)."], "quench_ps": 13.8, "partly_crystallised": false, "strongest_bragg_peak_of_the_cations": 0.196, "barriers_ev": {"electrons": 1.82, "holes": 0.379}, "r2scan_gap_at_one_k_point_ev": 0.927, "largest_force_left_ev_angstrom": 0.166, "structure_from_learned_potential": {"lattice_angstrom": [[9.228, 5.328, 0.0], [-9.228, 5.328, 0.0], [0.0, 0.0, 45.529]], "sites_fractional": [["Si", 0.0014, 0.5029, 0.6041], ["Si", 0.1667, 0.831, 0.604], ["Si", 0.0022, 0.004, 0.6015], ["Si", 0.165, 0.3354, 0.6018], ["Si", 0.3407, 0.6652, 0.6048], ["Si", 0.3306, 0.1632, 0.6007], ["Si", 0.4902, 0.4889, 0.6017], ["Si", 0.6643, 0.8314, 0.5991], ["Si", 0.4972, 0.9979, 0.6015], ["Si", 0.6646, 0.3319, 0.6017], ["Si", 0.8268, 0.6668, 0.6057], ["Si", 0.8317, 0.1653, 0.6011], ["C", 0.1696, 0.6661, 0.5899], ["C", 0.3307, 0.9957, 0.5877], ["C", 0.166, 0.1679, 0.5877], ["C", 0.3306, 0.4983, 0.5876], ["C", 0.4995, 0.8348, 0.5879], ["C", 0.4991, 0.3292, 0.587], ["C", 0.6604, 0.6614, 0.5885], ["C", 0.8342, 0.0001, 0.5879], ["C", 0.6656, 0.1649, 0.5882], ["C", 0.8324, 0.5012, 0.5901], ["C", 0.9988, 0.8334, 0.5901], ["C", 0.9966, 0.3336, 0.5886], ["Si", 0.1674, 0.6665, 0.5478], ["Si", 0.3324, 0.9985, 0.5466], ["Si", 0.1667, 0.167, 0.5464], ["Si", 0.3326, 0.5, 0.5467], ["Si", 0.4993, 0.8332, 0.5465], ["Si", 0.5001, 0.3329, 0.5463], ["Si", 0.6655, 0.6657, 0.5469], ["Si", 0.8334, 0.9998, 0.5461], ["Si", 0.6664, 0.1665, 0.5465], ["Si", 0.8332, 0.5007, 0.5477], ["Si", 0.0, 0.8331, 0.5476], ["Si", 0.9995, 0.3341, 0.5469], ["C", 0.1667, 0.5, 0.5329], ["C", 0.3333, 0.8333, 0.5329], ["C", 0.1667, 1.0, 0.5329], ["C", 0.3333, 0.3333, 0.5329], ["C", 0.5, 0.6667, 0.5329], ["C", 0.5, 0.1667, 0.5329], ["C", 0.6667, 0.5, 0.5329], ["C", 0.8333, 0.8333, 0.5329], ["C", 0.6667, 1.0, 0.5329], ["C", 0.8333, 0.3333, 0.5329], ["C", 0.0, 0.6667, 0.5329], ["C", 0.0, 0.1667, 0.5329], ["Si", 0.1667, 0.5, 0.4913], ["Si", 0.3333, 0.8333, 0.4913], ["Si", 0.1667, 1.0, 0.4913], ["Si", 0.3333, 0.3333, 0.4913], ["Si", 0.5, 0.6667, 0.4913], ["Si", 0.5, 0.1667, 0.4913], ["Si", 0.6667, 0.5, 0.4913], ["Si", 0.8333, 0.8333, 0.4913], ["Si", 0.6667, 1.0, 0.4913], ["Si", 0.8333, 0.3333, 0.4913], ["Si", 0.0, 0.6667, 0.4913], ["Si", 0.0, 0.1667, 0.4913], ["C", 0.1667, 0.6667, 0.4774], ["C", 0.3333, 0.0, 0.4774], ["C", 0.1667, 0.1667, 0.4774], ["C", 0.3333, 0.5, 0.4774], ["C", 0.5, 0.8333, 0.4774], ["C", 0.5, 0.3333, 0.4774], ["C", 0.6667, 0.6667, 0.4774], ["C", 0.8333, 0.0, 0.4774], ["C", 0.6667, 0.1667, 0.4774], ["C", 0.8333, 0.5, 0.4774], ["C", 0.0, 0.8333, 0.4774], ["C", 0.0, 0.3333, 0.4774], ["Si", 0.1667, 0.6667, 0.436], ["Si", 0.3333, 0.0, 0.436], ["Si", 0.1667, 0.1667, 0.436], ["Si", 0.3333, 0.5, 0.436], ["Si", 0.5, 0.8333, 0.436], ["Si", 0.5, 0.3333, 0.436], ["Si", 0.6667, 0.6667, 0.436], ["Si", 0.8333, 0.0, 0.436], ["Si", 0.6667, 0.1667, 0.436], ["Si", 0.8333, 0.5, 0.436], ["Si", 0.0, 0.8333, 0.436], ["Si", 0.0, 0.3333, 0.436], ["C", 1.0, 0.5, 0.4223], ["C", 0.1667, 0.8333, 0.4223], ["C", 0.0, 0.0, 0.4223], ["C", 0.1667, 0.3333, 0.4223], ["C", 0.3333, 0.6667, 0.4223], ["C", 0.3333, 0.1667, 0.4223], ["C", 0.5, 0.5, 0.4223], ["C", 0.6667, 0.8333, 0.4223], ["C", 0.5, 1.0, 0.4223], ["C", 0.6667, 0.3333, 0.4223], ["C", 0.8333, 0.6667, 0.4223], ["C", 0.8333, 0.1667, 0.4223], ["Si", 1.0, 0.5, 0.3807], ["Si", 0.1667, 0.8333, 0.3807], ["Si", 0.0, 0.0, 0.3807], ["Si", 0.1667, 0.3333, 0.3807], ["Si", 0.3333, 0.6667, 0.3807], ["Si", 0.3333, 0.1667, 0.3807], ["Si", 0.5, 0.5, 0.3807], ["Si", 0.6667, 0.8333, 0.3807], ["Si", 0.5, 1.0, 0.3807], ["Si", 0.6667, 0.3333, 0.3807], ["Si", 0.8333, 0.6667, 0.3807], ["Si", 0.8333, 0.1667, 0.3807], ["C", 0.1667, 0.6667, 0.3668], ["C", 0.3333, 0.0, 0.3668], ["C", 0.1667, 0.1667, 0.3668], ["C", 0.3333, 0.5, 0.3668], ["C", 0.5, 0.8333, 0.3668], ["C", 0.5, 0.3333, 0.3668], ["C", 0.6667, 0.6667, 0.3668], ["C", 0.8333, 0.0, 0.3668], ["C", 0.6667, 0.1667, 0.3668], ["C", 0.8333, 0.5, 0.3668], ["C", 0.0, 0.8333, 0.3668], ["C", 0.0, 0.3333, 0.3668], ["H", 0.1667, 0.6667, 0.3433], ["H", 0.3333, 0.0, 0.3433], ["H", 0.1667, 0.1667, 0.3433], ["H", 0.3333, 0.5, 0.3433], ["H", 0.5, 0.8333, 0.3433], ["H", 0.5, 0.3333, 0.3433], ["H", 0.6667, 0.6667, 0.3433], ["H", 0.8333, 0.0, 0.3433], ["H", 0.6667, 0.1667, 0.3433], ["H", 0.8333, 0.5, 0.3433], ["H", 0.0, 0.8333, 0.3433], ["H", 0.0, 0.3333, 0.3433], ["Si", 0.9988, 0.501, 0.0027], ["Si", 0.1691, 0.8316, 0.999], ["Si", 0.0018, 0.0034, 0.0006], ["Si", 0.1665, 0.3341, 0.9979], ["Si", 0.3346, 0.671, 0.9994], ["Si", 0.3313, 0.1658, 0.9986], ["Si", 0.5047, 0.5039, 0.9997], ["Si", 0.6658, 0.8349, 0.0002], ["Si", 0.5062, 0.0039, 0.9986], ["Si", 0.668, 0.3354, 0.0006], ["Si", 0.832, 0.6695, 0.0014], ["Si", 0.8348, 0.1747, 0.0002], ["C", 0.1674, 0.6675, 0.0142], ["C", 0.3341, 0.9997, 0.0125], ["C", 0.1679, 0.1694, 0.0137], ["C", 0.3353, 0.5023, 0.0121], ["C", 0.4998, 0.8351, 0.0141], ["C", 0.5, 0.3342, 0.0129], ["C", 0.6671, 0.6689, 0.0153], ["C", 0.8339, 0.005, 0.013], ["C", 0.6684, 0.1707, 0.0146], ["C", 0.8321, 0.5029, 0.015], ["C", 0.0031, 0.8345, 0.0132], ["C", 0.0025, 0.3353, 0.0146], ["Si", 0.1673, 0.6673, 0.0555], ["Si", 0.3334, 0.9997, 0.0545], ["Si", 0.1665, 0.167, 0.055], ["Si", 0.3338, 0.5005, 0.0545], ["Si", 0.4998, 0.8335, 0.0551], ["Si", 0.4999, 0.3334, 0.0549], ["Si", 0.6662, 0.6667, 0.0558], ["Si", 0.8338, 0.0013, 0.055], ["Si", 0.6668, 0.1671, 0.0555], ["Si", 0.8326, 0.5003, 0.0559], ["Si", 0.0011, 0.8341, 0.0552], ["Si", 0.0006, 0.3331, 0.0555], ["C", 0.1667, 0.5, 0.069], ["C", 0.3333, 0.8333, 0.069], ["C", 0.1667, 1.0, 0.069], ["C", 0.3333, 0.3333, 0.069], ["C", 0.5, 0.6667, 0.069], ["C", 0.5, 0.1667, 0.069], ["C", 0.6667, 0.5, 0.069], ["C", 0.8333, 0.8333, 0.069], ["C", 0.6667, 1.0, 0.069], ["C", 0.8333, 0.3333, 0.069], ["C", 0.0, 0.6667, 0.069], ["C", 0.0, 0.1667, 0.069], ["Si", 0.1667, 0.5, 0.1106], ["Si", 0.3333, 0.8333, 0.1106], ["Si", 0.1667, 1.0, 0.1106], ["Si", 0.3333, 0.3333, 0.1106], ["Si", 0.5, 0.6667, 0.1106], ["Si", 0.5, 0.1667, 0.1106], ["Si", 0.6667, 0.5, 0.1106], ["Si", 0.8333, 0.8333, 0.1106], ["Si", 0.6667, 1.0, 0.1106], ["Si", 0.8333, 0.3333, 0.1106], ["Si", 0.0, 0.6667, 0.1106], ["Si", 0.0, 0.1667, 0.1106], ["C", 0.1667, 0.6667, 0.1245], ["C", 0.3333, 0.0, 0.1245], ["C", 0.1667, 0.1667, 0.1245], ["C", 0.3333, 0.5, 0.1245], ["C", 0.5, 0.8333, 0.1245], ["C", 0.5, 0.3333, 0.1245], ["C", 0.6667, 0.6667, 0.1245], ["C", 0.8333, 0.0, 0.1245], ["C", 0.6667, 0.1667, 0.1245], ["C", 0.8333, 0.5, 0.1245], ["C", 0.0, 0.8333, 0.1245], ["C", 0.0, 0.3333, 0.1245], ["Si", 0.1667, 0.6667, 0.1659], ["Si", 0.3333, 0.0, 0.1659], ["Si", 0.1667, 0.1667, 0.1659], ["Si", 0.3333, 0.5, 0.1659], ["Si", 0.5, 0.8333, 0.1659], ["Si", 0.5, 0.3333, 0.1659], ["Si", 0.6667, 0.6667, 0.1659], ["Si", 0.8333, 0.0, 0.1659], ["Si", 0.6667, 0.1667, 0.1659], ["Si", 0.8333, 0.5, 0.1659], ["Si", 0.0, 0.8333, 0.1659], ["Si", 0.0, 0.3333, 0.1659], ["C", 1.0, 0.5, 0.1796], ["C", 0.1667, 0.8333, 0.1796], ["C", 0.0, 0.0, 0.1796], ["C", 0.1667, 0.3333, 0.1796], ["C", 0.3333, 0.6667, 0.1796], ["C", 0.3333, 0.1667, 0.1796], ["C", 0.5, 0.5, 0.1796], ["C", 0.6667, 0.8333, 0.1796], ["C", 0.5, 1.0, 0.1796], ["C", 0.6667, 0.3333, 0.1796], ["C", 0.8333, 0.6667, 0.1796], ["C", 0.8333, 0.1667, 0.1796], ["Si", 1.0, 0.5, 0.2212], ["Si", 0.1667, 0.8333, 0.2212], ["Si", 0.0, 0.0, 0.2212], ["Si", 0.1667, 0.3333, 0.2212], ["Si", 0.3333, 0.6667, 0.2212], ["Si", 0.3333, 0.1667, 0.2212], ["Si", 0.5, 0.5, 0.2212], ["Si", 0.6667, 0.8333, 0.2212], ["Si", 0.5, 1.0, 0.2212], ["Si", 0.6667, 0.3333, 0.2212], ["Si", 0.8333, 0.6667, 0.2212], ["Si", 0.8333, 0.1667, 0.2212], ["C", 0.1667, 0.6667, 0.2351], ["C", 0.3333, 0.0, 0.2351], ["C", 0.1667, 0.1667, 0.2351], ["C", 0.3333, 0.5, 0.2351], ["C", 0.5, 0.8333, 0.2351], ["C", 0.5, 0.3333, 0.2351], ["C", 0.6667, 0.6667, 0.2351], ["C", 0.8333, 0.0, 0.2351], ["C", 0.6667, 0.1667, 0.2351], ["C", 0.8333, 0.5, 0.2351], ["C", 0.0, 0.8333, 0.2351], ["C", 0.0, 0.3333, 0.2351], ["H", 0.1667, 0.6667, 0.2586], ["H", 0.3333, 0.0, 0.2586], ["H", 0.1667, 0.1667, 0.2586], ["H", 0.3333, 0.5, 0.2586], ["H", 0.5, 0.8333, 0.2586], ["H", 0.5, 0.3333, 0.2586], ["H", 0.6667, 0.6667, 0.2586], ["H", 0.8333, 0.0, 0.2586], ["H", 0.6667, 0.1667, 0.2586], ["H", 0.8333, 0.5, 0.2586], ["H", 0.0, 0.8333, 0.2586], ["H", 0.0, 0.3333, 0.2586], ["Si", 0.9009, 0.0758, 0.659], ["O", 0.6688, 0.044, 0.7272], ["O", 0.6453, 0.3001, 0.6382], ["O", 0.1663, 0.829, 0.6402], ["Si", 0.6727, 0.6782, 0.9502], ["N", 0.668, 0.8228, 0.9636], ["O", 0.474, 0.4659, 0.6367], ["Si", 0.5485, 0.3134, 0.7061], ["O", 0.6893, 0.3426, 0.9641], ["O", 0.8306, 0.1511, 0.6381], ["O", 0.5057, 0.9877, 0.8215], ["O", 0.9383, 0.0693, 0.915], ["Si", 0.3855, 0.0348, 0.8138], ["O", 0.9819, 0.194, 0.6851], ["La", 0.3785, 0.7278, 0.7985], ["O", 0.449, 0.1406, 0.7851], ["La", 0.74, 0.6709, 0.8081], ["O", 0.7922, 0.7262, 0.7125], ["O", 0.2253, 0.0187, 0.9052], ["O", 0.0035, 0.0298, 0.6387], ["La", 0.6643, 0.9829, 0.9253], ["O", 0.4984, 0.1191, 0.8928], ["O", 0.5396, 0.8025, 0.7569], ["Si", 0.77, 0.6281, 0.8911], ["O", 0.0227, 0.4921, 0.8674], ["O", 0.2752, 0.865, 0.8655], ["La", 0.4411, 0.2885, 0.922], ["N", 0.8725, 0.3695, 0.9148], ["O", 0.4945, 0.0142, 0.6383], ["La", 0.6146, 0.2984, 0.8513], ["O", 0.5296, 0.0116, 0.9642], ["La", 0.9863, 0.8254, 0.6729], ["O", 0.4099, 0.5137, 0.779], ["Si", 0.5208, 0.8852, 0.7282], ["O", 0.4981, 0.7656, 0.7021], ["O", 0.136, 0.1264, 0.7794], ["La", 0.2828, 0.7425, 0.675], ["O", 0.72, 0.5574, 0.759], ["La", 0.4951, 0.6316, 0.8682], ["O", 0.9316, 0.9523, 0.8212], ["Si", 0.0542, 0.5506, 0.7412], ["O", 0.6081, 0.8866, 0.8789], ["Si", 0.9853, 0.5377, 0.8988], ["O", 0.8597, 0.0759, 0.7786], ["La", 0.0107, 0.4532, 0.817], ["O", 0.3742, 0.8966, 0.7274], ["O", 0.2369, 0.8932, 0.8026], ["Si", 0.9936, 0.0931, 0.799], ["O", 0.3215, 0.6811, 0.9636], ["O", 0.3638, 0.1382, 0.8374], ["La", 0.516, 0.5763, 0.7385], ["O", 0.3589, 0.8667, 0.9196], ["O", 0.719, 0.3718, 0.7087], ["La", 0.0006, 0.9062, 0.9291], ["O", 0.8362, 0.2044, 0.964], ["O", 0.6512, 0.4536, 0.8908], ["O", 0.9329, 0.6266, 0.819], ["O", 0.1104, 0.0298, 0.7088], ["La", 0.096, 0.3184, 0.9144], ["La", 0.258, 0.2665, 0.6713], ["La", 0.7226, 0.0014, 0.8374], ["O", 0.4976, 0.429, 0.6951], ["O", 0.3291, 0.3935, 0.8983], ["O", 0.9948, 0.6686, 0.7338], ["O", 0.5468, 0.4599, 0.8328], ["O", 0.5948, 0.7706, 0.8228], ["O", 0.3259, 0.1668, 0.9637], ["La", 0.3136, 0.3363, 0.8136], ["O", 0.5342, 0.5206, 0.9635], ["La", 0.602, 0.6765, 0.663], ["La", 0.0623, 0.8272, 0.8455], ["N", 0.704, 0.7048, 0.9148], ["O", 0.1561, 0.3317, 0.6371], ["La", 0.8867, 0.0075, 0.7306], ["N", 0.3369, 0.1559, 0.6377], ["O", 0.7636, 0.279, 0.8152], ["O", 0.045, 0.2355, 0.8204], ["O", 0.1058, 0.5367, 0.7076], ["La", 0.6834, 0.2368, 0.7627], ["La", 0.8934, 0.3653, 0.6787], ["O", 0.2967, 0.5436, 0.8331], ["O", 0.772, 0.7056, 0.8599], ["Si", 0.8566, 0.6897, 0.7421], ["Si", 0.3406, 0.9687, 0.8934], ["O", 0.9777, 0.4894, 0.9674], ["O", 0.8196, 0.6772, 0.9654], ["N", 0.8129, 0.675, 0.6424], ["O", 0.4817, 0.1693, 0.6844], ["O", 0.0034, 0.5053, 0.6401], ["O", 0.1404, 0.6047, 0.9192], ["O", 0.8013, 0.9276, 0.6761], ["O", 0.9159, 0.8341, 0.762], ["Si", 0.4873, 0.1593, 0.6491], ["Si", 0.2434, 0.739, 0.9407], ["O", 0.1636, 0.8086, 0.9623], ["O", 0.9217, 0.3967, 0.7524], ["O", 0.1689, 0.6067, 0.7678], ["O", 0.4661, 0.2514, 0.7367], ["Si", 0.8401, 0.3549, 0.9502], ["La", 0.2458, 0.0137, 0.7504], ["N", 0.3806, 0.6786, 0.6411], ["O", 0.1611, 0.3308, 0.9629], ["N", 0.9445, 0.6733, 0.8984]]}, "structure_after_r2scan": {"lattice_angstrom": [[9.228, 5.328, 0.0], [-9.228, 5.328, 0.0], [0.0, 0.0, 45.529]], "sites_fractional": [["Si", 0.0004, 0.501, 0.6045], ["Si", 0.1683, 0.8297, 0.6037], ["Si", 0.0038, 0.0026, 0.6013], ["Si", 0.1648, 0.3346, 0.6022], ["Si", 0.3433, 0.6651, 0.6045], ["Si", 0.3299, 0.1627, 0.6005], ["Si", 0.4888, 0.4864, 0.6014], ["Si", 0.6623, 0.8294, 0.5943], ["Si", 0.4973, 0.9995, 0.6012], ["Si", 0.6638, 0.3312, 0.6017], ["Si", 0.8296, 0.6672, 0.6051], ["Si", 0.8314, 0.1649, 0.6015], ["C", 0.17, 0.6643, 0.5899], ["C", 0.3308, 0.9954, 0.5874], ["C", 0.1654, 0.1674, 0.5875], ["C", 0.3305, 0.4974, 0.5874], ["C", 0.4994, 0.8361, 0.5873], ["C", 0.4991, 0.3287, 0.5867], ["C", 0.6606, 0.661, 0.5884], ["C", 0.8333, 0.9979, 0.5883], ["C", 0.6665, 0.165, 0.5882], ["C", 0.8319, 0.5003, 0.59], ["C", 0.0005, 0.8331, 0.5897], ["C", 0.9962, 0.332, 0.5888], ["Si", 0.1673, 0.6656, 0.548], ["Si", 0.3325, 0.9987, 0.5466], ["Si", 0.167, 0.1669, 0.5465], ["Si", 0.3319, 0.4992, 0.5468], ["Si", 0.4987, 0.8338, 0.5457], ["Si", 0.4997, 0.3324, 0.5463], ["Si", 0.6653, 0.6649, 0.5462], ["Si", 0.8339, 0.0001, 0.5458], ["Si", 0.6668, 0.167, 0.5466], ["Si", 0.8334, 0.5003, 0.5478], ["Si", 0.0009, 0.8331, 0.5476], ["Si", 0.9993, 0.334, 0.5472], ["C", 0.1667, 0.5, 0.5329], ["C", 0.3333, 0.8333, 0.5329], ["C", 0.1667, 1.0, 0.5329], ["C", 0.3333, 0.3333, 0.5329], ["C", 0.5, 0.6667, 0.5329], ["C", 0.5, 0.1667, 0.5329], ["C", 0.6667, 0.5, 0.5329], ["C", 0.8333, 0.8333, 0.5329], ["C", 0.6667, 1.0, 0.5329], ["C", 0.8333, 0.3333, 0.5329], ["C", 0.0, 0.6667, 0.5329], ["C", 0.0, 0.1667, 0.5329], ["Si", 0.1667, 0.5, 0.4913], ["Si", 0.3333, 0.8333, 0.4913], ["Si", 0.1667, 1.0, 0.4913], ["Si", 0.3333, 0.3333, 0.4913], ["Si", 0.5, 0.6667, 0.4913], ["Si", 0.5, 0.1667, 0.4913], ["Si", 0.6667, 0.5, 0.4913], ["Si", 0.8333, 0.8333, 0.4913], ["Si", 0.6667, 1.0, 0.4913], ["Si", 0.8333, 0.3333, 0.4913], ["Si", 0.0, 0.6667, 0.4913], ["Si", 0.0, 0.1667, 0.4913], ["C", 0.1667, 0.6667, 0.4774], ["C", 0.3333, 0.0, 0.4774], ["C", 0.1667, 0.1667, 0.4774], ["C", 0.3333, 0.5, 0.4774], ["C", 0.5, 0.8333, 0.4774], ["C", 0.5, 0.3333, 0.4774], ["C", 0.6667, 0.6667, 0.4774], ["C", 0.8333, 0.0, 0.4774], ["C", 0.6667, 0.1667, 0.4774], ["C", 0.8333, 0.5, 0.4774], ["C", 0.0, 0.8333, 0.4774], ["C", 0.0, 0.3333, 0.4774], ["Si", 0.1667, 0.6667, 0.436], ["Si", 0.3333, 0.0, 0.436], ["Si", 0.1667, 0.1667, 0.436], ["Si", 0.3333, 0.5, 0.436], ["Si", 0.5, 0.8333, 0.436], ["Si", 0.5, 0.3333, 0.436], ["Si", 0.6667, 0.6667, 0.436], ["Si", 0.8333, 0.0, 0.436], ["Si", 0.6667, 0.1667, 0.436], ["Si", 0.8333, 0.5, 0.436], ["Si", 0.0, 0.8333, 0.436], ["Si", 0.0, 0.3333, 0.436], ["C", 1.0, 0.5, 0.4223], ["C", 0.1667, 0.8333, 0.4223], ["C", 0.0, 0.0, 0.4223], ["C", 0.1667, 0.3333, 0.4223], ["C", 0.3333, 0.6667, 0.4223], ["C", 0.3333, 0.1667, 0.4223], ["C", 0.5, 0.5, 0.4223], ["C", 0.6667, 0.8333, 0.4223], ["C", 0.5, 1.0, 0.4223], ["C", 0.6667, 0.3333, 0.4223], ["C", 0.8333, 0.6667, 0.4223], ["C", 0.8333, 0.1667, 0.4223], ["Si", 1.0, 0.5, 0.3807], ["Si", 0.1667, 0.8333, 0.3807], ["Si", 0.0, 0.0, 0.3807], ["Si", 0.1667, 0.3333, 0.3807], ["Si", 0.3333, 0.6667, 0.3807], ["Si", 0.3333, 0.1667, 0.3807], ["Si", 0.5, 0.5, 0.3807], ["Si", 0.6667, 0.8333, 0.3807], ["Si", 0.5, 1.0, 0.3807], ["Si", 0.6667, 0.3333, 0.3807], ["Si", 0.8333, 0.6667, 0.3807], ["Si", 0.8333, 0.1667, 0.3807], ["C", 0.1667, 0.6667, 0.3668], ["C", 0.3333, 0.0, 0.3668], ["C", 0.1667, 0.1667, 0.3668], ["C", 0.3333, 0.5, 0.3668], ["C", 0.5, 0.8333, 0.3668], ["C", 0.5, 0.3333, 0.3668], ["C", 0.6667, 0.6667, 0.3668], ["C", 0.8333, 0.0, 0.3668], ["C", 0.6667, 0.1667, 0.3668], ["C", 0.8333, 0.5, 0.3668], ["C", 0.0, 0.8333, 0.3668], ["C", 0.0, 0.3333, 0.3668], ["H", 0.1667, 0.6667, 0.3433], ["H", 0.3333, 0.0, 0.3433], ["H", 0.1667, 0.1667, 0.3433], ["H", 0.3333, 0.5, 0.3433], ["H", 0.5, 0.8333, 0.3433], ["H", 0.5, 0.3333, 0.3433], ["H", 0.6667, 0.6667, 0.3433], ["H", 0.8333, 0.0, 0.3433], ["H", 0.6667, 0.1667, 0.3433], ["H", 0.8333, 0.5, 0.3433], ["H", 0.0, 0.8333, 0.3433], ["H", 0.0, 0.3333, 0.3433], ["Si", 0.9988, 0.5001, 0.0027], ["Si", 0.1728, 0.8308, 0.9985], ["Si", 0.0016, 0.0039, 0.0072], ["Si", 0.166, 0.3356, 0.9979], ["Si", 0.3349, 0.6685, 0.9999], ["Si", 0.3323, 0.1636, 0.9977], ["Si", 0.5035, 0.5016, 0.9997], ["Si", 0.6645, 0.8311, 0.9987], ["Si", 0.5072, 0.0031, 0.9982], ["Si", 0.6683, 0.3342, 0.0005], ["Si", 0.8304, 0.6662, 0.0009], ["Si", 0.835, 0.1747, 0.0008], ["C", 0.1674, 0.6666, 0.0142], ["C", 0.335, 0.999, 0.0123], ["C", 0.1689, 0.1695, 0.0135], ["C", 0.3352, 0.5008, 0.0124], ["C", 0.5011, 0.8341, 0.0137], ["C", 0.4994, 0.3321, 0.0125], ["C", 0.6671, 0.6676, 0.0149], ["C", 0.8327, 0.003, 0.0127], ["C", 0.6684, 0.1695, 0.0148], ["C", 0.8325, 0.5026, 0.015], ["C", 0.0038, 0.8347, 0.0119], ["C", 0.0026, 0.3349, 0.0148], ["Si", 0.1676, 0.6671, 0.0554], ["Si", 0.3342, 0.9995, 0.0542], ["Si", 0.1676, 0.1678, 0.0556], ["Si", 0.3337, 0.5004, 0.0545], ["Si", 0.5, 0.8331, 0.0547], ["Si", 0.5001, 0.3327, 0.0546], ["Si", 0.6655, 0.666, 0.0555], ["Si", 0.8324, 0.0008, 0.0557], ["Si", 0.6667, 0.1673, 0.0554], ["Si", 0.832, 0.4998, 0.0557], ["Si", 0.0012, 0.8333, 0.0557], ["Si", 0.0006, 0.3337, 0.0555], ["C", 0.1667, 0.5, 0.069], ["C", 0.3333, 0.8333, 0.069], ["C", 0.1667, 1.0, 0.069], ["C", 0.3333, 0.3333, 0.069], ["C", 0.5, 0.6667, 0.069], ["C", 0.5, 0.1667, 0.069], ["C", 0.6667, 0.5, 0.069], ["C", 0.8333, 0.8333, 0.069], ["C", 0.6667, 1.0, 0.069], ["C", 0.8333, 0.3333, 0.069], ["C", 0.0, 0.6667, 0.069], ["C", 0.0, 0.1667, 0.069], ["Si", 0.1667, 0.5, 0.1106], ["Si", 0.3333, 0.8333, 0.1106], ["Si", 0.1667, 1.0, 0.1106], ["Si", 0.3333, 0.3333, 0.1106], ["Si", 0.5, 0.6667, 0.1106], ["Si", 0.5, 0.1667, 0.1106], ["Si", 0.6667, 0.5, 0.1106], ["Si", 0.8333, 0.8333, 0.1106], ["Si", 0.6667, 1.0, 0.1106], ["Si", 0.8333, 0.3333, 0.1106], ["Si", 0.0, 0.6667, 0.1106], ["Si", 0.0, 0.1667, 0.1106], ["C", 0.1667, 0.6667, 0.1245], ["C", 0.3333, 0.0, 0.1245], ["C", 0.1667, 0.1667, 0.1245], ["C", 0.3333, 0.5, 0.1245], ["C", 0.5, 0.8333, 0.1245], ["C", 0.5, 0.3333, 0.1245], ["C", 0.6667, 0.6667, 0.1245], ["C", 0.8333, 0.0, 0.1245], ["C", 0.6667, 0.1667, 0.1245], ["C", 0.8333, 0.5, 0.1245], ["C", 0.0, 0.8333, 0.1245], ["C", 0.0, 0.3333, 0.1245], ["Si", 0.1667, 0.6667, 0.1659], ["Si", 0.3333, 0.0, 0.1659], ["Si", 0.1667, 0.1667, 0.1659], ["Si", 0.3333, 0.5, 0.1659], ["Si", 0.5, 0.8333, 0.1659], ["Si", 0.5, 0.3333, 0.1659], ["Si", 0.6667, 0.6667, 0.1659], ["Si", 0.8333, 0.0, 0.1659], ["Si", 0.6667, 0.1667, 0.1659], ["Si", 0.8333, 0.5, 0.1659], ["Si", 0.0, 0.8333, 0.1659], ["Si", 0.0, 0.3333, 0.1659], ["C", 1.0, 0.5, 0.1796], ["C", 0.1667, 0.8333, 0.1796], ["C", 0.0, 0.0, 0.1796], ["C", 0.1667, 0.3333, 0.1796], ["C", 0.3333, 0.6667, 0.1796], ["C", 0.3333, 0.1667, 0.1796], ["C", 0.5, 0.5, 0.1796], ["C", 0.6667, 0.8333, 0.1796], ["C", 0.5, 1.0, 0.1796], ["C", 0.6667, 0.3333, 0.1796], ["C", 0.8333, 0.6667, 0.1796], ["C", 0.8333, 0.1667, 0.1796], ["Si", 1.0, 0.5, 0.2212], ["Si", 0.1667, 0.8333, 0.2212], ["Si", 0.0, 0.0, 0.2212], ["Si", 0.1667, 0.3333, 0.2212], ["Si", 0.3333, 0.6667, 0.2212], ["Si", 0.3333, 0.1667, 0.2212], ["Si", 0.5, 0.5, 0.2212], ["Si", 0.6667, 0.8333, 0.2212], ["Si", 0.5, 1.0, 0.2212], ["Si", 0.6667, 0.3333, 0.2212], ["Si", 0.8333, 0.6667, 0.2212], ["Si", 0.8333, 0.1667, 0.2212], ["C", 0.1667, 0.6667, 0.2351], ["C", 0.3333, 0.0, 0.2351], ["C", 0.1667, 0.1667, 0.2351], ["C", 0.3333, 0.5, 0.2351], ["C", 0.5, 0.8333, 0.2351], ["C", 0.5, 0.3333, 0.2351], ["C", 0.6667, 0.6667, 0.2351], ["C", 0.8333, 0.0, 0.2351], ["C", 0.6667, 0.1667, 0.2351], ["C", 0.8333, 0.5, 0.2351], ["C", 0.0, 0.8333, 0.2351], ["C", 0.0, 0.3333, 0.2351], ["H", 0.1667, 0.6667, 0.2586], ["H", 0.3333, 0.0, 0.2586], ["H", 0.1667, 0.1667, 0.2586], ["H", 0.3333, 0.5, 0.2586], ["H", 0.5, 0.8333, 0.2586], ["H", 0.5, 0.3333, 0.2586], ["H", 0.6667, 0.6667, 0.2586], ["H", 0.8333, 0.0, 0.2586], ["H", 0.6667, 0.1667, 0.2586], ["H", 0.8333, 0.5, 0.2586], ["H", 0.0, 0.8333, 0.2586], ["H", 0.0, 0.3333, 0.2586], ["Si", 0.8992, 0.0675, 0.6589], ["O", 0.6806, 0.0441, 0.7278], ["O", 0.6404, 0.2982, 0.6379], ["O", 0.1714, 0.8263, 0.6397], ["Si", 0.672, 0.6715, 0.9495], ["N", 0.6728, 0.8211, 0.962], ["O", 0.4751, 0.4634, 0.6361], ["Si", 0.5496, 0.3107, 0.7049], ["O", 0.6908, 0.3405, 0.964], ["O", 0.8287, 0.144, 0.6383], ["O", 0.5257, 0.9827, 0.8207], ["O", 0.9492, 0.0594, 0.9169], ["Si", 0.4015, 0.0205, 0.811], ["O", 0.9837, 0.1824, 0.6852], ["La", 0.392, 0.7169, 0.796], ["O", 0.4641, 0.1186, 0.7816], ["La", 0.7669, 0.662, 0.8086], ["O", 0.8067, 0.7237, 0.7137], ["O", 0.2186, 0.9824, 0.9008], ["O", 0.0055, 0.0282, 0.6383], ["La", 0.6745, 0.9952, 0.9246], ["O", 0.5037, 0.105, 0.8941], ["O", 0.5624, 0.7973, 0.756], ["Si", 0.7658, 0.6049, 0.8896], ["O", 0.0369, 0.4667, 0.8704], ["O", 0.3053, 0.8474, 0.8646], ["La", 0.4573, 0.2866, 0.9216], ["N", 0.8716, 0.3555, 0.9154], ["O", 0.4937, 0.0139, 0.638], ["La", 0.6262, 0.2747, 0.8484], ["O", 0.5305, 0.0122, 0.9639], ["La", 0.9933, 0.8198, 0.6721], ["O", 0.4098, 0.5028, 0.7772], ["Si", 0.5368, 0.8822, 0.7284], ["O", 0.5158, 0.7673, 0.7016], ["O", 0.1673, 0.1241, 0.781], ["La", 0.3074, 0.756, 0.6748], ["O", 0.7536, 0.5513, 0.759], ["La", 0.5132, 0.6583, 0.8684], ["O", 0.9625, 0.9381, 0.8217], ["Si", 0.0748, 0.5376, 0.7372], ["O", 0.6397, 0.9058, 0.8779], ["Si", 0.9873, 0.5216, 0.8992], ["O", 0.8833, 0.0516, 0.7794], ["La", 0.0331, 0.4449, 0.8195], ["O", 0.3864, 0.8872, 0.7282], ["O", 0.2548, 0.8738, 0.8011], ["Si", 0.0209, 0.0797, 0.7999], ["O", 0.3229, 0.6735, 0.9641], ["O", 0.3724, 0.1185, 0.8347], ["La", 0.5397, 0.5682, 0.7394], ["O", 0.3677, 0.852, 0.9199], ["O", 0.7199, 0.3707, 0.7051], ["La", 0.9997, 0.8843, 0.9257], ["O", 0.8361, 0.1998, 0.9647], ["O", 0.655, 0.43, 0.8878], ["O", 0.9555, 0.6184, 0.8222], ["O", 0.12, 0.0273, 0.7069], ["La", 0.1055, 0.3104, 0.9134], ["La", 0.2518, 0.2568, 0.6721], ["La", 0.7474, 0.0043, 0.8322], ["O", 0.496, 0.4249, 0.6943], ["O", 0.335, 0.3772, 0.8986], ["O", 0.0093, 0.6512, 0.7277], ["O", 0.5792, 0.4306, 0.8241], ["O", 0.6108, 0.7645, 0.8217], ["O", 0.319, 0.1599, 0.9628], ["La", 0.3348, 0.3342, 0.8139], ["O", 0.5327, 0.5172, 0.9635], ["La", 0.6033, 0.6627, 0.664], ["La", 0.0958, 0.8276, 0.8458], ["N", 0.6955, 0.6757, 0.9139], ["O", 0.157, 0.3315, 0.6375], ["La", 0.894, 0.9977, 0.7303], ["N", 0.3349, 0.1541, 0.6374], ["O", 0.7875, 0.268, 0.8128], ["O", 0.0585, 0.2188, 0.8214], ["O", 0.1514, 0.543, 0.7054], ["La", 0.6976, 0.2534, 0.7597], ["La", 0.9116, 0.3656, 0.6811], ["O", 0.3111, 0.5394, 0.8322], ["O", 0.7597, 0.6855, 0.8596], ["Si", 0.8846, 0.6848, 0.7408], ["Si", 0.3516, 0.9504, 0.8928], ["O", 0.977, 0.4872, 0.9674], ["O", 0.8211, 0.6745, 0.9649], ["N", 0.8152, 0.682, 0.6412], ["O", 0.4739, 0.1622, 0.6846], ["O", 0.9987, 0.5016, 0.6402], ["O", 0.14, 0.5973, 0.9202], ["O", 0.7986, 0.9173, 0.6749], ["O", 0.9632, 0.8317, 0.7601], ["Si", 0.4848, 0.1581, 0.6491], ["Si", 0.2463, 0.7308, 0.9412], ["O", 0.1673, 0.8055, 0.9617], ["O", 0.9356, 0.3738, 0.7385], ["O", 0.1602, 0.581, 0.7678], ["O", 0.4822, 0.2629, 0.7372], ["Si", 0.8421, 0.3498, 0.9507], ["La", 0.2515, 0.9992, 0.7497], ["N", 0.4021, 0.6896, 0.6397], ["O", 0.1587, 0.3288, 0.9631], ["N", 0.9428, 0.6541, 0.8958]]}, "definitions": "The barrier for holes is the channel's valence edge less the insulator's, and that for electrons is the insulator's conduction edge less the channel's. By our own rule, the glass's valence edge passes over one filled level for every 20 anions, which in oxides usually puts it 0.2 to 0.7 eV under the highest, and with nitrogen can put it further. Its conduction edge passes over up to as many empty levels that are spread over fewer than ten atoms.", "run_times": ["r²SCAN and HSE06 on the channel's crystal (8 atoms): 8 s on 16 vCPUs (Intel Xeon).", "melt, quench and vibrations of the glass with PET-MAD, 6 runs (105 atoms): 1,453 to 2,570 s each on 4 vCPUs (AMD EPYC, Intel Xeon).", "r²SCAN relaxation of the glass in the DFT code, 6 runs (105 atoms): 165 to 677 s each on 16 vCPUs (AMD EPYC).", "levels of the glass in the DFT code, once with HSE06 and twice with dielectric-dependent PBE0, 6 runs (105 atoms): 251 to 598 s each on 16 vCPUs (AMD EPYC, Intel Xeon).", "melt and quench of the insulator on the channel with PET-MAD, 10 runs (271 atoms): 1,059 to 2,061 s each on 16 vCPUs (AMD EPYC).", "r²SCAN relaxation of the stack in the DFT code, 10 runs (367 atoms): 208 to 428 s each on 16 vCPUs (AMD EPYC, Intel Xeon)."]}